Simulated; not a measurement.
{"formula": "LaMg2GeSi", "space_group": "I4mm", "property": "optical response and colour of a metal", "method": {"name": "r²SCAN", "program": "dft", "known_error": "In our tests on 21 metals, its reflectance near 633 nm missed the measured one by 4 percentage points in the median, but by 19 to 28 in copper, TiN and AuAl₂, and in an earlier test by 38 in VN."}, "notes": ["The spectrum is that of independent particles, without local fields or spin–orbit coupling. The free electrons' damping isn't calculated, but taken as 0.1 eV. The transitions between bands are smeared by 0.1 eV, and their lifetimes, which would smooth peaks and dips, are left out.", "A reflectance is a flat surface's at normal incidence, and the colour is that of its mirror reflection in daylight. They and ε are means over polarisations. The film is free-standing and has that mean ε, and the sunlight is AM1.5G. The sphere is far smaller than the wavelength, and a value for a range is a mean over photon energy. The dip is the lowest clear local minimum from 390 to 750 nm, and its place is only rough.", "r²SCAN misplaces the f levels of La, so the transitions from or to them are unreliable.", "The lowest plasmon is taken as the first energy at which ε₁ rises through zero with an ε₂ under 2, or under 5 if that zero is sharp. The strongest peak of energy loss can lie far higher. Over 8 eV ε₁ often grazes zero, so the plasmon can be many eV wide, and another zero could have counted. Its energy hasn't been tested against measurement."], "structure": {"cell": {"a": 4.356, "c": 11.588}, "sites": [["La", "2a", 0, 0, 0], ["Mg", "4b", 0, 0.5, 0.2478], ["Ge", "2a", 0, 0, 0.3922], ["Si", "2a", 0, 0, 0.6069]], "relaxed_in": "r²SCAN", "starting_structure": "a calculated one from the Open Quantum Materials Database"}, "values": {"unscreened_plasma_energy_of_free_electrons_eV": 4.68, "least_unscreened_plasma_energy_over_polarisations_eV": 3.28, "polarisation_of_plasmon_and_onset": "along c", "lowest_plasmon_eV": 13.61, "interband_onset_eV": null, "reflectance_percent": {"450 nm": 47, "550 nm": 52, "633 nm": 51, "650 nm": 51}, "permittivity_at_633_nm": {"ε1": 5.7, "ε2": 18}, "dip_in_reflectance": {"wavelength_nm": 440, "reflectance_percent": 46}, "interband_ε2": {"0.5 eV": 26, "0.75 eV": 28, "1 eV": 16, "1.25 eV": 11, "1.5 eV": 12, "2 eV": 18, "3 eV": 14, "5 eV": 7.6}, "colour_CIELAB": {"L*": 77, "a*": -1, "b*": 4, "C*": 4}, "sunlight_absorbed_by_an_opaque_piece_percent": 46, "daylight_through_a_10_nm_film_percent": 24, "width_of_hyperbolic_range_eV": 0.11, "absorption_of_a_small_sphere_in_water_um2_per_um3": {"400 to 700 nm": 15, "700 to 1350 nm": 5.5}, "mean_interband_ε2_from_800_to_2500_nm": 18}, "ground_state": {"method": "r²SCAN", "program": "dft", "energy_above_hull_meV_per_atom": 30, "magnetic_order": "none"}, "notes_on_the_results": {"notes": ["The free electrons' plasma energy is 4.68 eV (3.3 across c and 6.7 along c). The plasmon is given for light polarised along c, where the crystal conducts best. With the transitions between bands, the lowest plasmon lies at 13.61 eV, where that polarisation's ε₁ rises through zero and ε₂, with the free electrons' part, is 0.16.", "Up to 8 eV, the mean ε₂ of the transitions between bands has local peaks of 20 at 2.1 eV and 8.6 at 5.3 eV. For light polarised along c, the ε₂ of the transitions between bands is already over 1 at 0.3 eV, the lowest energy that is looked at, so no onset is given. A clear window, in which it stays under 1 just above the plasmon, is looked for only where the plasmon lies under 5 eV.", "At 633 nm, by axis, ε is 11 + 20i across c and −4.2 + 13i along c. Depending on the polarisation, it reflects 49% across c and 54% along c, a contrast of 5 points.", "The absorption of a small sphere of it in water has no strong, clear peak between 0.5 and 5 eV, but rises to 68 μm² per μm³ by 5 eV. The sphere's plasmon needs ε₁ near −3.5 and a small ε₂.", "From 1.39 eV to 1.50 eV the crystal is hyperbolic: ε₁ is negative for one polarisation and positive for another, and in both larger in size than ε₂. The loss matters least at 1.46 eV, where ε is 13 + 11i across c and −14 + 12i along c. Its lower end is set by the positive ε₁, and just beyond it ε is 11 + 11i across c. Its upper end is set by the negative ε₁, and just beyond it ε is −12 + 12i along c."]}, "run_times": {"this_property": ["r²SCAN single point with independent-particle optics (5 atoms, 576 k-points, 71 bands, k·p interpolation between the k-points): 36 s on 4 vCPUs (AMD EPYC)."]}}